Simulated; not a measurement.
{"formula": "KMo3O9", "space_group": "C2/m", "property": "refractive index and optical absorption", "method": {"name": "r²SCAN+U by independent particles, moved to HSE06's gap, without excitons, local fields, phonons or spin–orbit coupling", "program": "dft", "known_error": "We have no test on magnets, and in our tests on 54 other crystals with direct gaps over 1.2 eV, it missed the refractive index measured below the gap by 3% on average."}, "notes": ["In a magnet one shift for all transitions is crude, and those within an ion's own shell, which colour many such crystals, are missing.", "The onsets share the error of HSE06's gap. We have no test on such magnets, and in our tests on 44 magnetic insulators of 3d metals HSE06 missed the measured gap by 0.7 eV on average.", "Coordinates of k are in the reciprocal axes of the conventional cell.", "The remaining notes are on the crystal's structure and ground state.", "r²SCAN+U can choose the wrong magnetic order, or give one to a crystal that really has none."], "caution": "Some of these results are doubtful; see the notes after them.", "values": {"refractive_index_at_long_wavelengths": 2.67, "electronic_permittivity": 7.36, "refractive_index_at_589_nm": 2.27, "refractive_index_at_589_nm_by_polarisation": {"along b": 1.35, "at 23° from a": 2.32, "at 25° from c": 3.15}, "birefringence_at_long_wavelengths": 1.102, "birefringence_at_589_nm": 1.799, "abbe_number": null, "onset_of_direct_absorption_at_1_per_μm_eV": 1.12, "onset_above_band_gap_eV": 0.02, "onset_of_direct_absorption_at_10_per_μm_eV": 1.14, "direct_absorption_at_589_nm_per_μm": 10, "efficiency_of_an_ideal_solar_cell_0.5_μm_thick_by_direct_absorption_percent": 32.2}, "structure": {"cell": {"a": 14.634, "b": 7.666, "c": 6.409, "beta": 92.4}, "sites": [["K", "4i", 0.1909, 0, 0.8391], ["Mo", "4i", 0.3768, 0, 0.3616], ["Mo", "8j", 0.0604, 0.2399, 0.2665], ["O", "4g", 0, 0.2442, 0], ["O", "4i", 0.0374, 0, 0.2942], ["O", "4i", 0.2763, 0, 0.4856], ["O", "4i", 0.3481, 0, 0.102], ["O", "4i", 0.4609, 0, 0.6943], ["O", "8j", 0.0826, 0.2634, 0.5861], ["O", "8j", 0.1702, 0.2348, 0.1993]], "relaxed_in": "r²SCAN+U (U = 2.7 eV on Mo)", "starting_structure": "a measured one from the Crystallography Open Database"}, "ground_state": {"method": "r²SCAN+U", "program": "dft", "energy_above_hull_meV_per_atom": 20, "magnetic_order": "antiferromagnetic"}, "notes_on_the_results": {"notes": ["Every transition is moved up by 0.27 eV, which makes the least direct gap 1.12 eV, as in HSE06. That is also its band gap, to within 0.02 eV.", "The transition across r²SCAN+U's least direct gap, at the zone-boundary point k = (0.5, 0.5, 0), is allowed: its Kane energy 2|p|²/m is 1.13 eV, as a mean over polarisations.", "Some polarisation reaches 1 per μm at 1.12 eV, and at 3.33 eV all of them do, a spread of 2.21 eV. The first polarisation lies along b and the last at 10° from a, 90° apart. In between, the strongest absorption falls back to 1.6 per μm, at 3.00 eV.", "Up to 8 eV, the mean ε₂, smoothed by 0.1 eV, has peaks of 11 at 1.2 eV, 3.4 at 2.4 eV and 6.7 at 5.5 eV.", "Light of 589 nm lies above the direct gap, so the index there is the real part of a complex one, which we haven't tested and which can change fast with the wavelength. The mean index doesn't rise from 656 nm to 486, where it is 2.19 and 1.83, so it has no Abbe number.", "The mean indices, the absorption, its onsets and the efficiency are from n and k averaged over the three principal polarisations, whose permittivities are the eigenvalues of the complex tensor. The electronic permittivity is the mean of those eigenvalues in the static limit, and so needn't be the mean index squared. At 589 nm the three polarisations have indices of 1.35, 2.32 and 3.15, and coefficients 4πk/λ of 21, 0.04 and 8.8 per μm. The onsets that are given for single polarisations are for linear ones, which needn't be these. Where the polarisations differ much, a real film or powder can be far from their mean, depending on its grains' size and orientation.", "Sunlight (AM1.5G) offers 44.2 mA/cm² above the band gap of 1.10 eV, of which a film 500 nm thick on a mirror, with no reflection at its front, absorbs 43.2. With only the radiative loss of a perfect absorber with that gap, a film's efficiency would be 32.2%.", "HSE06 can hold up moments and open a false gap in a compound of a 4d or 5d metal that is really a metal, as many ruthenates and molybdates are.", "The remaining notes are on the crystal's structure and ground state.", "Where a spin is spread over several atoms, as here, the gap in r²SCAN+U was mostly from a tenth to nearly all of HSE06's in our tests."]}, "run_times": {"this_property": ["HSE06 single point with band energies (26 atoms, 30 k-points, bands at 5 k-points, spin-polarised): 3.0 min on 16 vCPUs (AMD EPYC).", "PBEsol+U single point (26 atoms, 9 k-points, spin-polarised): 10 s on 4 vCPUs (AMD EPYC).", "HSE06 single point (26 atoms, 30 k-points, spin-polarised): 5.4 min on 16 vCPUs (AMD EPYC).", "r²SCAN+U single point with independent-particle optics, 2 runs (26 atoms, 120 k-points, spin-polarised): 66 s (1 k-point for the optics, 64 empty bands) and 30 min (108 empty bands, k·p interpolation between the k-points) on 16 vCPUs (AMD EPYC).", "Together these used 11 vCPU-hours."]}}